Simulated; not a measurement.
{"formula": "GdO(NO3)", "space_group": "Aem2", "property": "magnetic ground state among collinear orders", "method": {"name": "r²SCAN+rVV10", "program": "dft", "known_error": "On compounds whose moments are Gd's in our tests, it told rightly whether a magnet has a net moment or is an antiferromagnet in 74 of 88, and gave a net moment to 14 of the 68 antiferromagnets. Its competing phases and elements may have used any of our builds. Put on one zero, their energies agreed within 0.13 meV per atom in nine of ten, but about one magnetic run in fifty ended in another state."}, "notes": ["The moments are spins alone, and a site's is that within a sphere whose radius is about 0.4 of its atom's shortest bond.", "The gap in r²SCAN+rVV10 is typically 20 to 30% too narrow, by our tests."], "caution": "Some of these results are doubtful; see the notes after them.", "values": {"magnetic_order": "antiferromagnetic", "kind_of_order_is_decided_in_this_method": true, "net_moment_μB_per_formula_unit": 0.0, "site_moments_μB": {"Gd": [6.84, -6.84]}, "list_of_orders": [{"order": "spins opposed in all of the Gd–Gd pairs at 3.61 Å, all at 3.65 Å and none at 7.67 Å", "energy_meV_per_magnetic_atom": -4.2}, {"order": "the ground state's order (spins opposed in all of the Gd–Gd pairs at 3.61 Å, all at 3.65 Å and all at 7.67 Å)", "energy_meV_per_magnetic_atom": -4.2}, {"order": "spins opposed in all of the Gd–Gd pairs at 3.61 Å, none at 3.65 Å and all at 7.67 Å", "energy_meV_per_magnetic_atom": -2.5}, {"order": "spins opposed in all of the Gd–Gd pairs at 3.61 Å, none at 3.65 Å and none at 7.67 Å", "energy_meV_per_magnetic_atom": -2.5}, {"order": "parallel spins", "energy_meV_per_magnetic_atom": 0}]}, "structure": {"cell": {"a": 9.474, "b": 5.526, "c": 5.626}, "sites": [["Gd", "4c", 0.1225, 0.25, 0], ["N", "4c", 0.3508, 0.25, 0.3798], ["O", "4a", 0, 0, 0.2404], ["O", "4c", 0.4552, 0.25, 0.4978], ["O", "8d", 0.2895, 0.0548, 0.309]], "relaxed_in": "r²SCAN+rVV10", "starting_structure": "a calculated one, made by putting other elements into a structure from the Materials Project or the Crystallography Open Database and relaxing it with the learned potential PET-OMat"}, "ground_state": {"method": "r²SCAN+rVV10", "program": "dft", "energy_above_hull_meV_per_atom": 0}, "notes_on_the_results": {"notes": ["By their coarse meshes of k-points, the list's energies can be several meV off.", "The crystal's relaxation moved far from the starting structure.", "Spins are opposed in all of the Gd–Gd pairs at 3.61 Å and in all at 3.65 Å. The spins form alternating (100) layers, 2.3 to 7.2 Å apart.", "This is the lowest state found from 14 collinear starts. The list's distances and energies, per Gd, are from rougher runs with fewer k-points, on the structure relaxed from parallel spins. With the two compared states relaxed and with the full k-points, this state lies 4.2 meV per Gd below parallel spins. The list leaves out further states, from −2.4 up."]}}